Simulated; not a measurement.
{"material": "amorphous Si₇₉Ti₁₃Al₈ oxide", "nominal_atomic_percent": {"Al": 2.7, "O": 66.22, "Si": 26.69, "Ti": 4.39}, "how_its_cells_were_made": "The learned potential PET-MAD-S 1.6 cooled 6 melts of about 100 atoms (starting temperature 4100 to 4300 K) at 89 to 94 K/ps, with its pressure corrected to DFT's, to 45% of their starting temperature, and then to 300 K in a few ps. VASP, in r²SCAN+rVV10 without spin, then relaxed each glass's atoms and volume at 0 K. Springs kept the hot anions from pairing. So fast a quench leaves more disorder than a real glass has, and the composition may really crystallise or unmix.", "cell": "Number 6 of 6. One cell's values scatter about the glass's.", "atoms_in_the_cell": {"Al": 2, "O": 65, "Si": 27, "Ti": 4}, "structure": {"method": "A learned potential's quench, last relaxed in r²SCAN+rVV10 by our DFT code.", "cubic_cell_side_angstrom": 11.376, "positions_angstrom": {"Al": [[0.66, 7.87, 4.35], [2.96, 9.02, 6.31]], "O": [[10.39, 8.32, 4.65], [7.92, 0.33, 2.83], [8.58, 9.1, 2.94], [6.22, 4.91, 4.47], [4.0, 8.4, 10.45], [6.43, 11.02, 4.85], [2.22, 1.98, 6.6], [0.85, 0.63, 8.74], [6.52, 1.57, 9.39], [8.07, 2.46, 0.07], [6.61, 6.42, 9.34], [8.55, 4.06, 3.64], [1.16, 8.32, 2.65], [4.96, 6.07, 0.03], [7.72, 7.56, 4.99], [10.26, 5.09, 8.05], [9.22, 6.54, 3.15], [2.76, 7.62, 7.31], [9.1, 6.04, 10.19], [5.34, 1.09, 2.86], [3.64, 2.9, 1.92], [2.1, 0.28, 4.56], [0.82, 8.64, 0.03], [11.08, 4.64, 3.58], [1.51, 4.25, 1.15], [9.76, 5.66, 5.55], [10.31, 2.38, 10.14], [5.67, 10.41, 9.85], [3.72, 10.06, 3.07], [2.98, 4.56, 6.77], [11.24, 7.24, 9.33], [0.99, 11.01, 1.99], [1.25, 6.35, 4.85], [4.25, 5.46, 9.02], [0.15, 4.91, 10.43], [1.82, 9.07, 4.95], [1.27, 1.53, 11.35], [5.5, 1.96, 0.35], [1.15, 2.11, 2.53], [5.17, 6.6, 6.47], [6.27, 9.95, 2.08], [10.34, 1.31, 1.17], [6.98, 2.24, 4.5], [8.72, 7.13, 7.85], [2.53, 6.88, 0.76], [1.35, 3.38, 8.55], [7.96, 8.44, 10.13], [4.6, 9.51, 6.11], [4.36, 0.72, 5.99], [2.36, 10.71, 7.01], [6.24, 3.49, 2.32], [0.67, 3.94, 5.92], [7.66, 5.1, 6.82], [10.25, 9.66, 10.13], [4.14, 10.51, 0.59], [10.17, 3.91, 0.96], [3.14, 10.83, 9.53], [6.22, 4.02, 10.27], [6.34, 11.14, 7.44], [1.1, 9.38, 8.84], [2.24, 4.15, 3.75], [4.62, 8.1, 1.61], [8.42, 10.3, 0.59], [8.15, 10.95, 9.39], [0.01, 6.39, 1.22]], "Si": [[9.14, 5.73, 7.05], [5.44, 10.87, 6.12], [8.08, 7.03, 9.37], [1.0, 4.8, 4.58], [6.68, 0.82, 3.77], [1.8, 3.49, 7.0], [5.52, 5.45, 10.01], [6.65, 0.01, 8.99], [4.23, 10.02, 10.42], [9.62, 5.21, 3.97], [6.62, 2.52, 10.7], [2.16, 3.36, 2.35], [8.97, 7.94, 3.99], [0.1, 4.86, 0.69], [0.15, 8.7, 9.95], [2.76, 0.65, 5.97], [9.67, 2.51, 0.27], [7.85, 10.25, 2.1], [0.58, 1.1, 1.41], [8.69, 9.85, 10.44], [5.14, 2.37, 1.87], [4.72, 9.69, 1.86], [4.02, 7.34, 0.33], [10.55, 5.79, 9.49], [6.99, 3.69, 3.74], [1.84, 10.77, 8.6], [1.13, 7.57, 1.2]], "Ti": [[0.66, 2.14, 9.72], [3.71, 6.1, 7.4], [6.69, 6.17, 5.67], [1.98, 10.27, 3.38]]}}, "density": {"method": "The volume that VASP's r²SCAN+rVV10 gave after the learned potential's quench.", "known_error": "It was 4% from the measured density (root mean square) in 45 oxide glasses and dense films.", "g_per_cm3": 2.31}, "thermal_conductivity": {"method": "Calculated by the harmonic theory of Allen and Feldman, in r²SCAN+rVV10 without spin, by our plane-wave PAW DFT code. That relaxed the cell's atoms again at its volume, to 0.003 eV/Å, and found its force constants by perturbation theory, at 500 eV and Γ. They were interpolated to 4×4×4 wavevectors, with the long-ranged forces of the Born charges. A mode's diffusivity sums its couplings to the others by the heat flux, and we gave that sum's delta function a Gaussian's standard deviation of 1.5 meV, which is four spacings of the lower half of the modes. The modes have Bose–Einstein statistics, and the structure is frozen at every temperature. Anharmonicity, the long free paths of sound waves, any electrons' heat and a film's interfaces are left out.", "known_error": "It usually reads low, and it failed its check on films. For about 55 bulk oxide glasses at room temperature, it gave a median 0.8 of the measured value, and 0.65 to 1.1 for eight in ten. About a quarter of those were measured as diffusivities, which we multiplied by our own heat capacities. For 19 oxide and nitride films the median was 0.8 too, but that range was 0.5 to 1.6, and it predicted the changes between one laboratory's films no better than assuming none. In–Zn and In–Ga–Zn oxides read 0.45 to 0.75, and no oxide of Hf or Zr could be checked. Other temperatures are nearly unchecked, and the cold values can be much lower still, as Si₃N₄'s was at 100 K.", "at_300_k_w_per_m_k": 0.899, "along_x_y_and_z_at_300_k_w_per_m_k": [0.939, 0.884, 0.875], "by_temperature_w_per_m_k": {"100 K": 0.461, "150 K": 0.633, "200 K": 0.75, "250 K": 0.835, "300 K": 0.899, "400 K": 0.988, "500 K": 1.04, "600 K": 1.08}}, "dielectric_response": {"method": "Perturbation theory in r²SCAN+rVV10 by our DFT code, on a shifted 2×2×2 mesh, with the ions' part from the harmonic modes at Γ. One soft mode can dominate that part in a cell.", "known_error": "These weren't themselves checked against measurements. In 356 oxide cells both constants were a median 2% above those of a method in VASP, whose static constant erred by about 25% against measured oxides. That one was 1.6 to 1.8 times too high for five of nine films with much La or Zr, and only 0.4 to 0.6 of the four highest measured constants, those of Nb₂O₅, SrTa₂O₆, LaLuO₃ and a bismuth borate.", "electronic_dielectric_constant": 2.33, "static_dielectric_constant": 4.4, "mean_born_charges_e": {"Al": 2.71, "O": -1.69, "Si": 3.31, "Ti": 3.81}}, "run_times": ["r²SCAN+rVV10 relaxation, perturbation theory with a field and Allen–Feldman sums in our DFT code (98 atoms): 461 s on 16 vCPUs (AMD EPYC)."]}